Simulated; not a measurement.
{"formula": "Co2RuAl3", "space_group": "P4/mmm", "property": "plasma frequency and Fermi velocity", "method": {"name": "r²SCAN", "program": "The DFT code and BoltzTraP2 26.3.1", "known_error": "In our tests on 28 metals, its plasma frequencies missed the measured ones by 13% in the median and were mostly too high, most of all in the magnets Fe and FeSn, at 1.7 and 2.6 times the measured."}, "notes": ["BoltzTraP2 interpolated the bands from 11592 irreducible k-points. The sums over the Fermi surface are at 300 K, without spin–orbit coupling, averaged over magnetic domains. The plasma frequency is Drude's, unscreened. All electrons are taken to have one mean free path λ, which isn't calculated. Correlations that make electrons heavier are left out.", "These are the figures of the magnetic order that is given, and can change much with that order.", "The remaining notes are on the crystal's structure and ground state.", "r²SCAN puts the magnetic metals Cr, Fe and Co too low in energy beside many of their compounds, so one that has been made can seem unstable, most of all where that element is among its competing phases."], "caution": "The crystal's structure or ground state is in some doubt; see the notes after the results.", "structure": {"cell": {"a": 2.901, "c": 8.615}, "sites": [["Co", "2g", 0, 0, 0.3399], ["Ru", "1a", 0, 0, 0], ["Al", "1d", 0.5, 0.5, 0.5], ["Al", "2h", 0.5, 0.5, 0.1745]], "relaxed_in": "r²SCAN", "starting_structure": "a calculated one from the Alexandria database"}, "values": {"plasma_frequency_eV": 4.24, "rms_fermi_velocity_1e5_m_per_s": 5.45, "resistivity_times_mean_free_path_1e-16_ohm_m2": 15.8, "lowest_plasma_frequency_eV": 3.94, "highest_plasma_frequency_eV": 4.38, "resistivity_times_mean_free_path_along_best_axis_1e-16_ohm_m2": 14.6, "resistivity_times_mean_free_path_along_worst_axis_1e-16_ohm_m2": 18.7}, "ground_state": {"method": "r²SCAN", "program": "dft", "energy_above_hull_meV_per_atom": 20, "magnetic_order": "antiferromagnetic"}, "notes_on_the_results": {"notes": ["The plasma frequency is 4.38 eV in the ab plane and 3.94 along c, with a root mean square of 4.24. On their own k-mesh, these sums have 0.28 states per eV and atom at the Fermi level.", "The resistivity times λ is 14.6 × 10⁻¹⁶ Ω m² in the ab plane and 18.7 along c, with a harmonic mean of 15.8.", "The remaining notes are on the crystal's structure and ground state.", "DFT often gives a metal weak moments that the real one lacks, so this one's may not be real.", "In its magnetic order, a distortion strains the crystal by up to 0.8%, which is averaged out in the structure that is given."]}, "run_times": {"this_property": ["r²SCAN single point with band energies, 36 runs (12 atoms, 576 k-points, spin-polarised): from 15 s (bands at 96 k-points) to 35 s (bands at 627 k-points) on 16 vCPUs (AMD EPYC), summing to 16 min.", "BoltzTraP2, band interpolation and Boltzmann transport, 4 runs (12 atoms): from 11 s (14 bands, 238 irreducible k-points) to 23 s (16 bands, 1,640 irreducible k-points) on 4 vCPUs (Intel Xeon), summing to 57 s.", "BoltzTraP2, band interpolation and Boltzmann transport, 2 runs (12 atoms, 16 bands): 80 s (4,386 irreducible k-points) and 9.4 min (11,592 irreducible k-points) on 32 vCPUs (AMD EPYC).", "Together these used 10 vCPU-hours."]}}